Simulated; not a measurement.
{"formula": "Ba3(PO4)2", "space_group": "R-3m", "property": "large polarons", "method": {"name": "r²SCAN, by Fröhlich's model and Feynman's solution of it, from the band masses, the Born charges and the vibrations at Γ", "program": "dft", "known_error": "In our tests on six simple semiconductors and halides, the electrons' coupling lay within 20% of the value that follows from measurements in five (listed by Devreese, arXiv:cond-mat/0004497) and was half of it in CuCl (whose measured phonon we took from memory), and holes, edges of d or f bands and compounds of Pb, Bi or Po weren't tested."}, "notes": ["Masses are in electron masses, at the polar phonons' energy from each band edge, and α is the Fröhlich coupling. The model leaves out short-range forces, which can trap a carrier whatever its α.", "Here k is in the reciprocal vectors of the cell that is given.", "The remaining notes are on the crystal's structure and ground state.", "The gap in r²SCAN is typically 20 to 30% too narrow, by our tests."], "values": {"electron_frohlich_coupling": 4.87, "electron_polaron_binding_meV": 216, "electron_polaron_mass_m_e": 4.7, "hole_frohlich_coupling": 7.7, "hole_polaron_binding_meV": null, "hole_polaron_mass_m_e": null, "mean_longitudinal_polar_phonon_meV": 41}, "structure": {"cell": {"a": 5.612, "c": 21.065}, "sites": [["Ba", "3a", 0, 0, 0], ["Ba", "6c", 0, 0, 0.2088], ["P", "6c", 0, 0, 0.4075], ["O", "6c", 0, 0, 0.3345], ["O", "18h", 0.1501, 0.8499, 0.5674]], "relaxed_in": "r²SCAN", "starting_structure": "a measured one from the Crystallography Open Database"}, "ground_state": {"method": "r²SCAN", "program": "dft", "energy_above_hull_meV_per_atom": 0, "magnetic_order": "none"}, "notes_on_the_results": {"notes": ["ε∞ is 3.11 and ε₀ is 13.7, and 1/ε∞ − 1/ε₀, as a mean over directions, is 0.247. The longitudinal polar modes that screen most lie between 20 and 134 meV. One mean stands for them only roughly.", "Electrons, at a point near k = (0.17, 0, 1.47): the conductivity mass is 1.2, and α uses ⟨√m⟩² = 1.0. Summed over the polar modes, α is 4.87, and with a mean phonon of 41 meV the length √(ħ/2mω) is 9.4 Å. The polaron is bound by 216 meV, and its mass is 4.7.", "Holes, at the zone-boundary point k = (0, 0, 1.5): the conductivity mass is 2.7, and α uses ⟨√m⟩² = 2.5, over 2 bands. Summed over the polar modes, α is 7.70, and with a mean phonon of 41 meV the length √(ħ/2mω) is 6.0 Å. The polaron is bound by 377 meV, and its mass is 77. With the band's anisotropy, the coupling adds to the polaron's mass, to first order, as α = 8.48 would in a round band. The bands' mixing, which is left out, would make the polaron heavier. By direction and band, the masses run from about 1.3 to 5.7 or more, so one mass stands for them only roughly. The polaron's binding and mass count as no value, since so strongly coupled a carrier may well trap itself and hop, which a large polaron's model doesn't describe.", "Each band within 0.12 eV of an edge is calculated out to 0.4 Å⁻¹ from it, and interpolated smoothly between the calculated directions. The conductivity mass is from the carriers' mean squared speed in those bands, by Boltzmann's weights. Their kT is set to two fifths of the phonons' energy, so that a parabolic band's current would be carried at that energy.", "For the coupling and the range of masses, a band is taken as a parabola in each direction, which understates α and the polaron's mass where it flattens further out. Where it doesn't reach the phonons' energy, the parabola is fitted where it comes nearest to that, and is rough. In the coupling, a split-off band counts by its Boltzmann factor at 300 K, or is left out if it's over 0.04 eV away and flat in some direction. A polaron's mass is the conductivity mass times the factor that Feynman's whole solution gives for the ellipsoid that best fits its band."]}, "run_times": {"this_property": ["r²SCAN DFPT Γ-point phonons, permittivity and Born charges with their ground state (13 atoms, 4×4×4 k-mesh, 4×4×4 k-mesh for the field's response in a reduced basis): 6.4 min on 4 vCPUs (AMD EPYC 9R45).", "r²SCAN single point with band energies (13 atoms, 4×4×4 k-mesh, bands at 197 k-points): 8 s on 16 vCPUs (AMD EPYC).", "r²SCAN single point with band energies, 5 runs (13 atoms, 4×4×4 k-mesh): from 7 s (bands at 8 k-points) to 21 s (bands at 56 k-points) on 4 vCPUs, summing to 50 s.", "Together these used 31 vCPU-minutes."]}}